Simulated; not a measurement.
{"formula": "Ca2Cu4Si3P", "space_group": "P4mm", "property": "electric field gradients and quadrupole couplings", "method": {"name": "r²SCAN", "program": "dft", "known_error": "In our tests on 74 crystals, 83 quadrupole couplings of various elements lay typically 10% from the measured ones, and within 25% four times in five, though small ones can be far off."}, "notes": ["The gradients are for atoms at rest. Vzz is the tensor's principal value of largest size. A coupling is the size of eQVzz/h, for the isotope's tabulated quadrupole moment Q (Stone, IAEA, INDC(NDS)-0833, 2021). A site's number counts its element's sites in the structure's order."], "caution": "Some of these results are doubtful; see the notes after them.", "values": {"sites": {"Ca1": {"Vzz_1e21_V_per_m2": -0.03}, "Ca2": {"Vzz_1e21_V_per_m2": 0.52, "asymmetry": 0.0, "isotope": "43Ca", "quadrupole_coupling_size_MHz": 0.513, "highest_NQR_line_MHz": 0.11}, "Cu1": {"Vzz_1e21_V_per_m2": -0.54, "asymmetry": 0.25, "Vzz_axis": "along c", "isotope": "63Cu", "quadrupole_coupling_size_MHz": 2.86, "highest_NQR_line_MHz": 1.44}, "Cu2": {"Vzz_1e21_V_per_m2": 1.14, "asymmetry": 0.9, "Vzz_axis": "at right angles to c", "isotope": "63Cu", "quadrupole_coupling_size_MHz": 6.06, "highest_NQR_line_MHz": 3.42}, "Si1": {"Vzz_1e21_V_per_m2": 0.22, "asymmetry": 0.0}, "Si2": {"Vzz_1e21_V_per_m2": 0.82, "asymmetry": 0.0}, "Si3": {"Vzz_1e21_V_per_m2": 2.67, "asymmetry": 0.0}, "P": {"Vzz_1e21_V_per_m2": 2.86, "asymmetry": 0.0}}}, "structure": {"cell": {"a": 3.997, "c": 9.91}, "sites": [["Ca", "1a", 0, 0, 0], ["Ca", "1b", 0.5, 0.5, 0.4972], ["Cu", "2c", 0.5, 0, 0.2457], ["Cu", "2c", 0.5, 0, 0.7492], ["Si", "1a", 0, 0, 0.3782], ["Si", "1a", 0, 0, 0.6166], ["Si", "1b", 0.5, 0.5, 0.8776], ["P", "1b", 0.5, 0.5, 0.1102]], "relaxed_in": "r²SCAN", "starting_structure": "a calculated one, made by putting other elements into a structure from the Materials Project or the Crystallography Open Database and relaxing it with the learned potential PET-OMat"}, "ground_state": {"method": "r²SCAN", "program": "dft", "energy_above_hull_meV_per_atom": 15, "magnetic_order": "none"}, "notes_on_the_results": {"notes": ["At Cu1, a coarser mesh of k-points changes the gradient by 8%.", "By Löwdin's projections, Cu1's d orbitals hold 9.72 electrons, and dxy + dx²−y² − (dxz + dyz)/2 − dz² is +0.02, with z along the axis of Vzz; Cu2's d orbitals hold 9.69 electrons, and dxy + dx²−y² − (dxz + dyz)/2 − dz² is 0.00, with z along the axis of Vzz. These counts move charge from anions to cations, so they compare only between sites with like neighbours, and to about 0.03 electron. A positive imbalance makes Vzz more positive, but uneven p orbitals, which aren't counted, often outweigh it.", "At Ca1, Ca2, Si1, Si2, Si3 and P, a coarser mesh of k-points may change the gradient by up to a quarter, or by 0.04 × 10²¹ V/m² where it is small.", "At Ca1 the asymmetry comes out as 0.00, and 43Ca's coupling and highest NQR line as 0.025 and 0.005 MHz. Only Vzz is given as a value, and it shows only that the gradient is near zero, since in a metal so small a one may be mostly the k-mesh's noise.", "Where the asymmetry is near 1, Vzz's sign and axis say little."]}, "run_times": {"this_property": ["r²SCAN single point with electric field gradients (10 atoms, 2,560 k-points): 26 s on 16 vCPUs (AMD EPYC).", "r²SCAN single point with electric field gradients (10 atoms, 1,152 k-points): 25 s on 4 vCPUs (AMD EPYC).", "r²SCAN single point (10 atoms, 588 k-points): 37 s on 4 vCPUs (AMD EPYC).", "Together these used 11 vCPU-minutes."]}}